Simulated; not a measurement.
{"formula": "Ca3Ni6Ge2", "space_group": "Im-3m", "property": "magnetic ground state among collinear orders", "method": {"name": "r²SCAN", "program": "dft", "known_error": "On metals with no moment on V to Ni or in an f shell in our tests, it told rightly whether a magnet has a net moment or is an antiferromagnet in 4 of 7, gave moments to 7 of 18 that have no magnetic order, and made weak magnets' moments several times too large. Its competing phases and elements may have used any of our builds. Put on one zero, their energies agreed within 0.13 meV per atom in nine of ten, but about one magnetic run in fifty ended in another state."}, "notes": ["The moments are spins alone, and a site's is that within a sphere whose radius is about 0.4 of its atom's shortest bond."], "caution": "Some of these results are doubtful; see the notes after them.", "values": {"magnetic_order": "antiferromagnetic", "kind_of_order_is_decided_in_this_method": true, "net_moment_μB_per_formula_unit": 0.0, "site_moments_μB": {"Ca": [0.02, -0.02], "Ni": [0.01, -0.01]}, "list_of_orders": [{"order": "the ground state's order (spins opposed in all of the Ca–Ca pairs at 5.13 Å)", "energy_meV_per_magnetic_atom": -3.2}, {"order": "spins opposed in all of the Ca–Ni pairs at 2.83 Å and half of the Ca–Ca pairs at 5.13 Å", "energy_meV_per_magnetic_atom": -2.0}, {"order": "parallel spins", "energy_meV_per_magnetic_atom": 0}]}, "structure": {"cell": {"a": 8.86}, "sites": [["Ca", "12e", 0.2935, 0, 0], ["Ni", "24h", 0, 0.3274, 0.3274], ["Ge", "8c", 0.25, 0.25, 0.25]], "relaxed_in": "r²SCAN", "starting_structure": "a calculated one from the Alexandria database"}, "ground_state": {"method": "r²SCAN", "program": "dft", "energy_above_hull_meV_per_atom": 44}, "notes_on_the_results": {"notes": ["By their coarse meshes of k-points, the list's energies can be several meV off.", "Spins are parallel out to 3.68 Å, and opposed in all of the Ca–Ca pairs at 5.13 Å and in none at 5.20 Å. Each spin is spread over several atoms or lies between them. The spin density's absolute value adds up to 0.46 μB per formula unit, and the moments within atomic spheres, without their signs, to 0.12. The state that counts as parallel spins has a net moment of 0.43 μB per formula unit. DFT often gives a metal weak moments that the real one lacks, so this one's may not be real.", "This is the lowest state found from 12 collinear starts. The list's distances and energies, per Ca, are from rougher runs with fewer k-points, on the structure relaxed from parallel spins. With the full k-points, and relaxed only where that promised a gain, this state lies 3.4 meV per Ca below parallel spins. Relaxing this order promised next to no gain, so its structure is the one to which the parallel start relaxed. Most of the moment lies outside the spheres of the atoms that count as magnetic, so these energies aren't couplings between those atoms' spins. The list leaves out the starts that lost their opposed spins, or that were compared only on other k-points."]}}